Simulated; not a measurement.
{"formula": "TeO2", "space_group": "Pbca", "property": "pair of antisites", "of": {"defect": "O and Te on each other's sites", "ends_as": "another defect, in which an exchanged atom lies far from the site that it was given", "charge": 0}, "method": {"name": "r²SCAN+rVV10 supercell, relaxed in a fixed cell", "program": "dft", "known_error": "It wasn't checked against measurement; in our tests larger cells changed it by up to 0.52 eV, and may change it by more where the two atoms aren't neighbours or leave their sites."}, "notes": ["Two nearby atoms of unlike elements, from among O and Te, were exchanged in a supercell of 96 atoms that repeats every 10.4 Å, and all atoms were relaxed in the fixed cell.", "Only the neutral defect was calculated, though in a crystal with a gap a charged one may cost less.", "An element's sites are numbered in the order in which the structure lists them.", "The values leave out spin–orbit coupling.", "The remaining notes are on the crystal's structure and ground state.", "A crystal with this formula and space group has been made, but this one began from another, predicted structure, and needn't have the same arrangement of atoms.", "The gap in r²SCAN+rVV10 is typically 20 to 30% too narrow, by our tests."], "values": {"energy_to_exchange_two_nearby_atoms_eV": 6.29}, "structure": {"cell": {"a": 5.21, "b": 13.784, "c": 5.105}, "sites": [["Te", "8c", 0.1869, 0.1276, 0.0755], ["O", "8c", 0.0171, 0.2076, 0.3325], ["O", "8c", 0.1375, 0.5476, 0.3272]], "relaxed_in": "r²SCAN+rVV10", "starting_structure": "a calculated one from the Alexandria database"}, "ground_state": {"method": "r²SCAN+rVV10", "program": "dft", "energy_above_hull_meV_per_atom": 9, "magnetic_order": "none"}, "notes_on_the_results": {"notes": ["The cheapest pair that stays exchanged is O2–Te (2.08 Å), whose exchange takes 6.29 eV.", "The exchanged Te ends 1.0 Å from the site that it was given, so the energy is that of what the swap turns into, and not of a plain pair of antisites. The distances that shorten by 0.4 Å or more, to under 3.6 Å, are 1 O–Te from 2.85 to 2.08 Å, 1 O–Te from 2.74 to 2.08 Å, 1 O–Te from 2.74 to 2.20 Å, 1 O–O from 1.92 to 1.48 Å, 1 O–Te from 4.05 to 2.56 Å, 1 Te–Te from 4.08 to 3.50 Å and 19 more, which may include new bonds. In all, 2 Te and 6 O move by 0.7 to 1.8 Å.", "The crystal's gap in r²SCAN+rVV10 is 3.05 eV, and the swap leaves 2.0 electrons in it, about 0.8 eV above the valence band.", "A learned potential (PET-OMat) gave DFT its first guess, and found no other low minimum by pushing the atoms around this pair, leaving aside any in which it goes back. O1–Te (1.93 Å) and O2–Te (1.92 Å) don't count, since on relaxing one of the two atoms goes back to its own site. A further pair was relaxed only with that potential, which puts O1–Te (2.10 Å) higher, though it can misrank them. The relaxation kept any symmetry that the pair has, which may be all that stops its atoms from going back.", "The remaining notes are on the crystal's structure and ground state.", "The crystal lies 9 meV per atom above another structure of this formula, a measured one (COD 1530871) in space group P4_32_12, whose strongest bonds, judged by their lengths, form a three-dimensional network."]}, "run_times": {"this_property": ["The learned potential PET-OMat, relaxations of a supercell with an antisite pair (96 atoms, 4 defect positions): 3.1 min on 16 vCPUs (AMD EPYC).", "r²SCAN+rVV10 relaxation in a fixed cell, 4 runs (96 atoms, 6 k-points): from 61 s (8 steps) to 2.8 min (22 steps) on 16 vCPUs (AMD EPYC), summing to 7.0 min.", "r²SCAN+rVV10 single point, 8 runs: from 9 s (24 atoms, 72 k-points) to 64 s (96 atoms, 18 k-points) on 16 vCPUs (AMD EPYC), summing to 6.2 min.", "r²SCAN+rVV10 single point (24 atoms, 24 k-points): 10 s on 4 vCPUs (AMD EPYC).", "Together these used 4.3 vCPU-hours.", "Its runs, timed or not, include those on the perfect crystal."]}}